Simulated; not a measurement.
{"formula": "La5Cu4As4O4Cl2", "space_group": "I4/mmm", "property": "electric field gradients and quadrupole couplings", "method": {"name": "r²SCAN", "program": "dft", "known_error": "In our tests on 74 crystals, 83 quadrupole couplings of various elements lay typically 10% from the measured ones, and within 25% four times in five, though small ones can be far off."}, "notes": ["The gradients are for atoms at rest. Vzz is the tensor's principal value of largest size. A coupling is the size of eQVzz/h, for the isotope's tabulated quadrupole moment Q (Stone, IAEA, INDC(NDS)-0833, 2021). A site's number counts its element's sites in the structure's order."], "caution": "Some of these results are doubtful; see the notes after them.", "structure": {"cell": {"a": 4.108, "c": 41.934}, "sites": [["La", "2a", 0, 0, 0], ["La", "4e", 0, 0, 0.1959], ["La", "4e", 0, 0, 0.3619], ["Cu", "8g", 0, 0.5, 0.0648], ["As", "4e", 0, 0, 0.0955], ["As", "4e", 0, 0, 0.4689], ["O", "8g", 0, 0.5, 0.1669], ["Cl", "4e", 0, 0, 0.2719]], "relaxed_in": "r²SCAN", "starting_structure": "a calculated one from the Materials Project"}, "values": {"sites": {"La1": {"Vzz_1e21_V_per_m2": 2.91, "asymmetry": 0.0, "isotope": "139La", "quadrupole_coupling_size_MHz": 14.5, "highest_NQR_line_MHz": 3.11}, "La2": {"Vzz_1e21_V_per_m2": 5.75, "asymmetry": 0.0, "isotope": "139La", "quadrupole_coupling_size_MHz": 28.6, "highest_NQR_line_MHz": 6.13}, "La3": {"Vzz_1e21_V_per_m2": 8.0, "asymmetry": 0.0, "isotope": "139La", "quadrupole_coupling_size_MHz": 39.8, "highest_NQR_line_MHz": 8.54}, "Cu": {"Vzz_1e21_V_per_m2": -3.96, "asymmetry": 0.45, "Vzz_axis": "at right angles to c", "isotope": "63Cu", "quadrupole_coupling_size_MHz": 21.0, "highest_NQR_line_MHz": 10.9}, "As1": {"Vzz_1e21_V_per_m2": -2.59, "asymmetry": 0.0, "isotope": "75As", "quadrupole_coupling_size_MHz": 19.5, "highest_NQR_line_MHz": 9.74}, "As2": {"Vzz_1e21_V_per_m2": 17.1, "asymmetry": 0.0, "isotope": "75As", "quadrupole_coupling_size_MHz": 129, "highest_NQR_line_MHz": 64.4}, "O": {"Vzz_1e21_V_per_m2": 0.42, "asymmetry": 0.85, "isotope": "17O", "quadrupole_coupling_size_MHz": 0.258, "highest_NQR_line_MHz": 0.07}, "Cl": {"Vzz_1e21_V_per_m2": -0.7, "asymmetry": 0.0, "isotope": "35Cl", "quadrupole_coupling_size_MHz": 1.37, "highest_NQR_line_MHz": 0.687}}}, "ground_state": {"method": "r²SCAN", "program": "dft", "energy_above_hull_meV_per_atom": 0, "magnetic_order": "none"}, "notes_on_the_results": {"notes": ["By Löwdin's projections, Cu's d orbitals hold 9.72 electrons, and dxy + dx²−y² − (dxz + dyz)/2 − dz² is −0.01, with z along the axis of Vzz. These counts move charge from anions to cations, so they compare only between sites with like neighbours, and to about 0.03 electron. A positive imbalance makes Vzz more positive, but uneven p orbitals, which aren't counted, often outweigh it.", "At La1, La2, La3, As1, As2, O and Cl, a coarser mesh of k-points may change the gradient by up to a quarter, or by 0.04 × 10²¹ V/m² where it is small.", "Where the asymmetry is near 1, Vzz's sign and axis say little."]}, "run_times": {"this_property": ["r²SCAN single point with electric field gradients, 2 runs (19 atoms): 18 s (288 k-points) and 28 s (512 k-points) on 16 vCPUs (AMD EPYC).", "r²SCAN single point (19 atoms, 288 k-points): 21 s on 16 vCPUs (AMD EPYC).", "Together these used 18 vCPU-minutes."]}}